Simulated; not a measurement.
{"formula": "C10H10ClNO3", "space_group": "P-1", "property": "refractive index and optical absorption", "method": {"name": "r²SCAN+rVV10 by independent particles, moved to HSE06's gap, without excitons, local fields, phonons or spin–orbit coupling", "program": "dft", "known_error": "In our tests on three crystals of molecules or rare-gas atoms the refractive index was 6 to 9% too high, partly because their relaxed cells are denser than the measured ones."}, "notes": ["Local fields, which are strong in a molecule or a molecular ion, would lower the index most along its bonds, and can halve the birefringence, though they hardly changed a carbonate's.", "The onsets rest on HSE06's gap, which is too narrow in such crystals, and leave out excitons, which lower a real edge and so take back much of that error, or reverse it. In our two tests, that gap lay 0.3 and 0.4 eV above the measured edge of absorption.", "The remaining notes are on the crystal's structure and ground state.", "In a crystal of molecules, the gap in r²SCAN+rVV10 was typically 35 to 45% narrower than by G₀W₀ in our tests."], "values": {"refractive_index_at_long_wavelengths": 1.84, "electronic_permittivity": 3.37, "refractive_index_at_589_nm": 1.92, "refractive_index_at_589_nm_by_polarisation": {"at 41° from a": 1.55, "at 27° from c": 1.98, "at 31° from b": 2.17}, "birefringence_at_long_wavelengths": 0.517, "birefringence_at_589_nm": 0.621, "abbe_number": 12, "onset_of_direct_absorption_at_1_per_μm_eV": 3.2, "onset_above_band_gap_eV": 0.03, "onset_of_direct_absorption_at_10_per_μm_eV": 3.4, "direct_absorption_at_589_nm_per_μm": 0, "efficiency_of_an_ideal_solar_cell_0.5_μm_thick_by_direct_absorption_percent": 2.8}, "structure": {"cell": {"a": 4.294, "b": 10.169, "c": 11.24, "alpha": 80.27, "beta": 82.7, "gamma": 86.47}, "sites": [["C", "2i", 0.0389, 0.0292, 0.3056], ["C", "2i", 0.089, 0.1802, 0.8065], ["C", "2i", 0.1233, 0.9153, 0.1319], ["C", "2i", 0.1648, 0.0647, 0.6326], ["C", "2i", 0.1857, 0.019, 0.1879], ["C", "2i", 0.2354, 0.1738, 0.6864], ["C", "2i", 0.3561, 0.3749, 0.8136], ["C", "2i", 0.3998, 0.7161, 0.4971], ["C", "2i", 0.4451, 0.2757, 0.6317], ["C", "2i", 0.5063, 0.3732, 0.6965], ["H", "2i", 0.0295, 0.2886, 0.9481], ["H", "2i", 0.043, 0.6422, 0.7951], ["H", "2i", 0.0882, 0.113, 0.3472], ["H", "2i", 0.0559, 0.6376, 0.6078], ["H", "2i", 0.2307, 0.9044, 0.0412], ["H", "2i", 0.2954, 0.343, 0.2392], ["H", "2i", 0.2759, 0.0563, 0.5424], ["H", "2i", 0.3476, 0.0946, 0.1424], ["H", "2i", 0.3924, 0.45, 0.8678], ["H", "2i", 0.3299, 0.5503, 0.3427], ["O", "2i", 0.0908, 0.3851, 0.2608], ["O", "2i", 0.1551, 0.6402, 0.5192], ["O", "2i", 0.4967, 0.7711, 0.5725], ["N", "2i", 0.1558, 0.2818, 0.8633], ["Cl", "2i", 0.3224, 0.6936, 0.9151]], "relaxed_in": "r²SCAN+rVV10", "starting_structure": "a measured one from the Crystallography Open Database"}, "ground_state": {"method": "r²SCAN+rVV10", "program": "dft", "energy_above_hull_meV_per_atom": 187, "magnetic_order": "none"}, "notes_on_the_results": {"notes": ["Every transition is moved up by 0.73 eV, which makes the least direct gap 3.19 eV, as in HSE06. The band gap in HSE06 is 3.17 eV, and without phonons nothing is absorbed between the two.", "The transition across r²SCAN+rVV10's least direct gap, at Γ, is weak: its Kane energy 2|p|²/m is 0.15 eV, as a mean over polarisations. The first transition at that point whose mean Kane energy is 1 eV or more lies 1.17 eV higher.", "Some polarisation reaches 1 per μm at 3.19 eV, and at 3.28 eV all of them do, a spread of 0.09 eV. The first polarisation lies at 40° from b and the last at 30° from a, 85° apart.", "Up to 10 eV, the mean ε₂, smoothed by 0.1 eV, has peaks of 2.1 at 3.7 eV, 4.0 at 4.3 eV, 4.1 at 5.5 eV and 1.8 at 8.4 eV.", "Sunlight (AM1.5G) offers 1.2 mA/cm² above the band gap of 3.17 eV, of which a film 500 nm thick on a mirror, with no reflection at its front, absorbs 1.1. With only the radiative loss of a perfect absorber with that gap, a film's efficiency would be 2.8%.", "The remaining notes are on the crystal's structure and ground state.", "Its volume ends 8% smaller than in the measured structure from which it began. The calculation leaves out thermal and zero-point expansion."]}, "run_times": {"this_property": ["HSE06 single point with band energies (50 atoms, 20 k-points, bands at 5 k-points): 32 s on 32 vCPUs (Intel Xeon).", "r²SCAN+rVV10 single point with independent-particle optics (50 atoms, 40 k-points, 20-point k-mesh for the optics, 198 bands, k·p interpolation between the k-points): 20 s on 16 vCPUs (AMD EPYC).", "r²SCAN+rVV10 single point with independent-particle optics (50 atoms, 40 k-points, 1 k-point for the optics, 65 empty bands): 36 s on 16 vCPUs (Intel Xeon).", "Together these used 32 vCPU-minutes."]}}